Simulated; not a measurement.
{"formula": "Hf4CN2", "space_group": "C2/m", "property": "optical response and colour of a metal", "method": {"name": "r²SCAN", "program": "dft", "known_error": "In our tests on 21 metals, its reflectance near 633 nm missed the measured one by 4 percentage points in the median, but by 19 to 28 in copper, TiN and AuAl₂, and in an earlier test by 38 in VN."}, "notes": ["The spectrum is that of independent particles, without local fields or spin–orbit coupling. The free electrons' damping isn't calculated, but taken as 0.1 eV. The transitions between bands are smeared by 0.1 eV, and their lifetimes, which would smooth peaks and dips, are left out.", "A reflectance is a flat surface's at normal incidence, and the colour is that of its mirror reflection in daylight. They and ε are means over polarisations. The film is free-standing and has that mean ε, and the sunlight is AM1.5G. The sphere is far smaller than the wavelength, and a value for a range is a mean over photon energy.", "The lowest plasmon is taken as the first energy at which ε₁ rises through zero with an ε₂ under 2, or under 5 if that zero is sharp. The strongest peak of energy loss can lie far higher. Over 8 eV ε₁ often grazes zero, so the plasmon can be many eV wide, and another zero could have counted. Its energy hasn't been tested against measurement."], "structure": {"cell": {"a": 11.953, "b": 3.223, "c": 5.524, "beta": 116.8}, "sites": [["Hf", "4i", 0.1284, 0, 0.4552], ["Hf", "4i", 0.3734, 0, 0.0306], ["C", "2a", 0, 0, 0], ["N", "4i", 0.2609, 0, 0.2636]], "relaxed_in": "r²SCAN", "starting_structure": "a calculated one from the Alexandria database"}, "values": {"unscreened_plasma_energy_of_free_electrons_eV": 3.86, "least_unscreened_plasma_energy_over_polarisations_eV": 3.43, "polarisation_of_plasmon_and_onset": "in the direction in which the crystal conducts best", "lowest_plasmon_eV": 16.24, "interband_onset_eV": null, "reflectance_percent": {"450 nm": 37, "550 nm": 46, "633 nm": 47, "650 nm": 48}, "permittivity_at_633_nm": {"ε1": 2.5, "ε2": 15}, "interband_ε2": {"0.5 eV": 28, "0.75 eV": 28, "1 eV": 24, "1.25 eV": 20, "1.5 eV": 16, "2 eV": 15, "3 eV": 11, "5 eV": 7.4}, "colour_CIELAB": {"L*": 73, "a*": 0, "b*": 8, "C*": 8}, "sunlight_absorbed_by_an_opaque_piece_percent": 50, "daylight_through_a_10_nm_film_percent": 33, "width_of_hyperbolic_range_eV": 0.0, "absorption_of_a_small_sphere_in_water_um2_per_um3": {"400 to 700 nm": 17, "700 to 1350 nm": 6.7}, "mean_interband_ε2_from_800_to_2500_nm": 23}, "ground_state": {"method": "r²SCAN", "program": "dft", "energy_above_hull_meV_per_atom": 102, "magnetic_order": "none"}, "notes_on_the_results": {"notes": ["The free electrons' plasma energy is 3.86 eV (4.4 at 21° from a, 3.6 at 48° from c and 3.4 along b). The plasmon is given for light polarised in the direction in which the crystal conducts best. That polarisation's ε₁ first rises through zero at 2.42 eV, but with an ε₂ of 10 that is too damped to count as a plasmon. The lowest zero that is sharp, or has little loss, is the plasmon at 16.24 eV.", "For light polarised in the direction in which the crystal conducts best, the ε₂ of the transitions between bands is already over 1 at 0.3 eV, the lowest energy that is looked at, so no onset is given. A clear window, in which it stays under 1 just above the plasmon, is looked for only where the plasmon lies under 5 eV.", "At 633 nm, by axis, ε is −2.0 + 13i at 5° from a, 3.7 + 16i nearly perpendicular to the ab plane and 5.8 + 16i along b. Depending on the polarisation, the reflectance runs from 45 to 50%, a contrast of 4 points by the unrounded values.", "The absorption of a small sphere of it in water has no strong, clear peak between 0.5 and 5 eV, but rises to 45 μm² per μm³ by 5 eV. The sphere's plasmon needs ε₁ near −3.5 and a small ε₂.", "From 0.79 eV to 2.42 eV, ε₁ is negative for one polarisation and positive for another, and that is the widest of several such stretches. But to count as hyperbolic it has to be larger in size than ε₂ in both, and no such range is 0.05 eV wide. Within that stretch it comes nearest at 1.50 eV, where ε is −6.0 + 18i at 4° from a and 4.8 + 14i along b."]}, "run_times": {"this_property": ["r²SCAN single point with independent-particle optics (7 atoms, 648 k-points, 51 empty bands): 43 min on 4 vCPUs (AMD EPYC)."]}}